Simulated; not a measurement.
{"material": "amorphous SiO₂/largely crystalline HfO₂ with an oxide layer of 50% La and 50% Sc", "family": "dipole layers between amorphous silica and largely crystalline hafnia", "design": {"dopant": "La", "codopant": "Sc", "share": 50}, "added_cations_1e14_per_cm2": {"La": 3.63, "Sc": 3.63}, "method": "Learned potentials made this structure. NEP89 quenched the two films, and PET-MAD relaxed them, and then, with every mass set to 25 u, melted the middle of the stack at 5000 K, held it at 3200 K for 4.5 ps, cooled it to 1400 K in 9 ps and then to 100 K, and relaxed it. r²SCAN at 500 eV (PAW, Γ point, dipole correction) then relaxed it for up to 12 steps, towards 0.12 eV/Å. Atoms tagged 0 stayed where the potentials put them, and those tagged 2 moved as one body. The undoped stacks' and crystalline oxides' values were calculated beforehand in the DFT code, with the same PAW files. A threshold shift is the vacuum step of a blank, which is the same stack with a layer of HfO₂, less this stack's.", "check_against_measurements": "This method missed its check: for six elements, differences between mean shifts were 0.32 V off, where 0.25 was allowed and predicting no change gives 0.44. That supports a large change's direction, and not its size. The other quantities are unchecked. Measured with Sc alone, in other stacks: −0.05 V for a whole film of its oxide, with fixed charge taken out (Adachi et al., ECS Transactions 11(4), 157, 2007).", "limits": "There is no silicon channel, gate metal or fixed charge, and the layer was put at the interface by hand. The potentials have no explicit long-range electrostatics. PET-MAD's energies favour large dipoles more than r²SCAN's do, so it probably exaggerates differences between layers. The slab's free faces can set its gap. The melt's height is fixed by an assumed volume for each oxide, which the added thickness mostly repeats.", "note": "This is one small glass. Its step scatters from glass to glass by 0.6 to 1.2 V, depending on the layer, so only the mean of many is a prediction. A state's shares are as the DFT code divides it among the atoms, and another division would give other shares.", "zero_of_the_shifts": "The blank only adds HfO₂ to HfO₂, which should shift nothing, yet its vacuum step lies 0.26 ± 0.05 V from that of the stack with no layer, for an unknown cause. So the zero of these shifts is unsure by about that much, and those from the blank were mostly more negative than the measured ones.", "threshold_shift_of_all_cells_V": {"mean": -0.437, "standard_error": 0.065, "cells": 128, "mean_from_the_stack_with_no_layer": -0.172}, "r2SCAN": {"vacuum_step_hafnia_less_silica_eV": -0.492, "slab_gap_eV": 3.97, "highest_filled_state_shares": {"O": 0.93, "Si": 0.01, "Hf": 0.01, "Sc": 0.04, "La": 0.01}, "lowest_empty_state_shares": {"O": 0.26, "Si": 0.01, "Hf": 0.09, "Sc": 0.63, "La": 0.01}, "threshold_shift_V": -1.126, "largest_force_left_eV_per_angstrom": 0.061, "dopants": {"La": {"effective_coordination_number": 5.12, "oxygen_bond_angstrom": 2.394, "share_of_its_oxygens_on_Si": 0.38, "share_of_its_oxygens_on_Hf": 0.57}, "Sc": {"effective_coordination_number": 4.8, "oxygen_bond_angstrom": 2.083, "share_of_its_oxygens_on_Si": 0.47, "share_of_its_oxygens_on_Hf": 0.53}}, "Si_O_Si_bridges": 43, "oxygens_on_one_Si": 10, "O_O_bonds": 0}, "structure_from_the_learned_potentials": {"cell_angstrom": [10.5, 10.5, 29.0], "elements": "O O O O O O Si Si O Si Si O Si Si O O O Si O O O O O Si O Si O O O O O O Si O O Si Si Si O Si O O O O Si O O O Si O O Si Si Si O Si O O O Si O Si O O O Si O O O Si O O O Hf O Hf O O Hf O O O O O Hf Hf O O O O O O Hf O Hf O O O O Hf O O O O O O Hf Hf Hf Hf O O Hf O O O Hf Hf O O O Hf O O O Hf Hf Hf O Hf O O O Hf Hf O O Hf O O O O O Hf O O Sc O O O O O La La O La O O La Sc Sc O Sc O", "tags": "01001011010111000000111110000110010111011001010100001110001000111111111121122112221212221211211211112221111212112222212221212222212112111211211111111111111111111111", "positions_angstrom": [[6.141, 8.973, 7.3], [0.015, 3.24, 11.777], [9.391, 1.949, 9.06], [10.166, 5.298, 6.254], [0.732, 7.752, 9.956], [6.963, 2.756, 8.412], [8.332, 3.22, 9.16], [10.254, 7.608, 14.077], [1.742, 6.793, 5.482], [4.306, 8.712, 10.524], [8.683, 5.002, 6.86], [9.188, 0.713, 11.107], [7.282, 7.384, 15.259], [4.998, 5.606, 14.462], [5.403, 3.307, 6.454], [3.148, 7.397, 7.658], [1.824, 9.548, 7.983], [3.17, 6.574, 6.254], [3.683, 3.306, 8.432], [4.172, 9.455, 9.049], [5.563, 8.795, 11.619], [10.051, 1.395, 13.407], [9.196, 6.109, 10.511], [3.637, 3.191, 10.056], [4.292, 7.084, 10.213], [0.199, 6.823, 6.004], [8.494, 9.266, 6.576], [4.538, 7.1, 5.525], [6.724, 8.22, 5.004], [3.791, 1.642, 10.554], [1.918, 3.983, 13.465], [7.877, 6.436, 6.638], [0.592, 8.653, 8.57], [2.228, 3.651, 10.676], [10.077, 9.801, 9.053], [9.068, 0.439, 9.474], [0.017, 6.806, 11.085], [5.434, 8.188, 13.169], [7.638, 0.006, 8.814], [7.987, 5.24, 11.212], [3.697, 6.018, 15.299], [3.407, 5.007, 6.505], [8.854, 4.558, 8.433], [1.06, 5.717, 11.657], [5.357, 8.448, 5.943], [7.002, 8.109, 13.78], [4.016, 9.436, 6.285], [1.254, 0.9, 11.201], [8.147, 7.855, 5.794], [7.968, 3.675, 6.174], [6.979, 1.038, 6.467], [7.304, 10.127, 7.287], [2.858, 0.707, 11.569], [5.214, 5.728, 9.954], [5.008, 6.622, 13.141], [4.506, 4.257, 7.421], [0.11, 7.644, 7.406], [5.345, 5.358, 8.334], [3.005, 1.22, 13.067], [3.329, 9.028, 7.733], [9.567, 7.525, 5.026], [6.842, 2.643, 6.802], [8.005, 3.675, 10.662], [0.832, 6.633, 14.703], [6.432, 5.993, 15.29], [10.462, 1.594, 11.875], [4.654, 4.342, 10.616], [5.03, 4.036, 14.116], [6.662, 5.978, 10.611], [1.39, 4.164, 11.934], [9.997, 7.578, 12.446], [3.168, 9.597, 11.328], [10.354, 3.584, 23.994], [3.119, 9.276, 18.714], [8.633, 0.17, 18.4], [10.352, 10.275, 22.468], [5.103, 9.156, 22.181], [6.903, 5.196, 20.302], [5.086, 6.183, 19.837], [5.102, 6.434, 21.982], [5.103, 3.905, 22.172], [6.85, 3.585, 23.991], [3.442, 2.469, 19.925], [8.602, 9.16, 22.176], [5.148, 1.281, 19.762], [6.852, 5.023, 22.462], [10.355, 6.391, 23.934], [10.35, 1.141, 23.945], [7.863, 2.968, 15.734], [1.601, 9.155, 22.177], [10.332, 5.489, 20.238], [3.268, 5.152, 20.326], [1.602, 7.682, 23.565], [3.251, 0.02, 20.384], [3.454, 3.607, 18.133], [8.603, 3.91, 22.179], [7.651, 0.408, 14.718], [3.388, 9.124, 16.745], [8.897, 2.689, 18.099], [7.027, 9.344, 18.504], [5.11, 1.184, 21.984], [8.602, 6.437, 21.979], [3.349, 8.831, 23.996], [6.828, 2.459, 19.787], [1.263, 8.373, 19.417], [1.697, 0.239, 18.277], [8.365, 1.123, 16.43], [1.602, 2.436, 23.57], [8.414, 6.534, 19.824], [5.102, 7.684, 23.568], [1.293, 5.683, 18.063], [2.95, 3.506, 16.151], [10.354, 5.021, 22.462], [3.353, 6.388, 23.937], [1.607, 6.432, 21.979], [10.351, 8.832, 23.992], [3.352, 10.269, 22.467], [10.418, 9.61, 18.335], [6.852, 6.391, 23.936], [6.853, 8.833, 23.994], [8.603, 1.189, 21.984], [1.592, 1.521, 19.911], [1.604, 3.903, 22.175], [6.94, 10.444, 20.324], [3.354, 3.582, 23.992], [3.353, 5.021, 22.462], [8.602, 7.687, 23.564], [5.104, 2.437, 23.566], [3.355, 1.14, 23.937], [8.625, 1.542, 19.92], [1.598, 1.182, 21.987], [8.939, 8.238, 18.933], [3.613, 7.49, 19.463], [6.853, 10.275, 22.469], [10.374, 4.029, 18.538], [10.388, 0.136, 20.292], [8.829, 5.55, 18.082], [8.603, 2.437, 23.571], [4.693, 9.149, 14.181], [10.323, 2.732, 20.192], [6.857, 1.142, 23.944], [6.984, 8.297, 16.537], [5.036, 9.974, 18.674], [1.75, 6.515, 19.845], [4.871, 5.092, 18.184], [1.521, 2.945, 18.362], [2.009, 5.042, 15.285], [3.849, 0.994, 15.555], [0.018, 4.533, 16.141], [10.236, 0.415, 16.509], [6.637, 0.358, 17.089], [4.966, 2.377, 17.948], [9.266, 3.781, 14.238], [8.492, 9.974, 13.092], [6.546, 7.533, 19.396], [6.844, 3.86, 17.695], [8.92, 7.076, 15.053], [0.461, 8.353, 16.872], [1.714, 10.216, 15.518], [10.286, 6.523, 16.777], [3.691, 2.587, 14.442], [10.414, 9.184, 14.235], [5.043, 10.053, 15.982], [8.185, 5.148, 12.786]]}, "structure_after_r2SCAN": {"cell_angstrom": [10.5, 10.5, 29.0], "elements": "O O O O O O Si Si O Si Si O Si Si O O O Si O O O O O Si O Si O O O O O O Si O O Si Si Si O Si O O O O Si O O O Si O O Si Si Si O Si O O O Si O Si O O O Si O O O Si O O O Hf O Hf O O Hf O O O O O Hf Hf O O O O O O Hf O Hf O O O O Hf O O O O O O Hf Hf Hf Hf O O Hf O O O Hf Hf O O O Hf O O O Hf Hf Hf O Hf O O O Hf Hf O O Hf O O O O O Hf O O Sc O O O O O La La O La O O La Sc Sc O Sc O", "tags": "01001011010111000000111110000110010111011001010100001110001000111111111121122112221212221211211211112221111212112222212221212222212112111211211111111111111111111111", "positions_angstrom": [[6.141, 8.973, 7.3], [0.027, 3.213, 11.747], [9.391, 1.949, 9.06], [10.166, 5.298, 6.254], [0.727, 7.734, 9.935], [6.963, 2.756, 8.412], [8.331, 3.22, 9.165], [10.276, 7.496, 13.981], [1.742, 6.793, 5.482], [4.272, 8.684, 10.495], [8.683, 5.002, 6.86], [9.16, 0.717, 11.089], [7.241, 7.376, 15.083], [4.966, 5.616, 14.335], [5.403, 3.307, 6.454], [3.148, 7.397, 7.658], [1.824, 9.548, 7.983], [3.17, 6.574, 6.254], [3.683, 3.306, 8.432], [4.172, 9.455, 9.049], [5.564, 8.794, 11.502], [10.055, 1.326, 13.372], [9.183, 6.073, 10.421], [3.641, 3.171, 10.06], [4.246, 7.054, 10.184], [0.199, 6.823, 6.004], [8.494, 9.266, 6.576], [4.538, 7.1, 5.525], [6.724, 8.22, 5.004], [3.776, 1.622, 10.572], [1.919, 3.943, 13.46], [7.877, 6.436, 6.638], [0.592, 8.653, 8.57], [2.235, 3.648, 10.664], [10.077, 9.801, 9.053], [9.068, 0.441, 9.466], [-0.007, 6.757, 11.029], [5.419, 8.182, 13.042], [7.638, 0.006, 8.814], [7.979, 5.249, 11.191], [3.688, 6.055, 15.194], [3.407, 5.007, 6.505], [8.854, 4.558, 8.433], [1.043, 5.689, 11.618], [5.357, 8.448, 5.943], [6.988, 8.046, 13.593], [4.016, 9.436, 6.285], [1.219, 0.874, 11.118], [8.147, 7.855, 5.794], [7.968, 3.675, 6.174], [6.979, 1.038, 6.467], [7.304, 10.127, 7.287], [2.809, 0.666, 11.54], [5.201, 5.717, 9.959], [4.946, 6.628, 13.012], [4.506, 4.257, 7.421], [0.11, 7.644, 7.406], [5.345, 5.358, 8.334], [2.883, 1.139, 13.056], [3.329, 9.028, 7.733], [9.567, 7.525, 5.026], [6.842, 2.643, 6.802], [7.985, 3.675, 10.658], [0.633, 6.29, 14.519], [6.419, 5.982, 15.137], [10.458, 1.572, 11.848], [4.672, 4.312, 10.608], [5.008, 4.053, 13.98], [6.65, 5.99, 10.598], [1.407, 4.149, 11.937], [9.894, 7.505, 12.364], [3.119, 9.557, 11.293], [10.458, 3.37, 23.727], [3.227, 9.102, 18.44], [8.768, -0.126, 18.141], [10.456, 10.061, 22.201], [5.207, 8.942, 21.914], [6.995, 5.024, 20.054], [5.224, 6.061, 19.575], [5.206, 6.22, 21.715], [5.207, 3.691, 21.905], [6.954, 3.371, 23.724], [3.508, 2.278, 19.812], [8.706, 8.946, 21.909], [5.235, 1.1, 19.525], [6.956, 4.809, 22.195], [10.459, 6.177, 23.667], [10.454, 0.927, 23.678], [7.993, 2.774, 15.47], [1.706, 8.941, 21.91], [10.455, 5.31, 19.954], [3.389, 4.942, 20.003], [1.706, 7.468, 23.298], [3.379, -0.195, 20.115], [3.524, 3.545, 18.126], [8.707, 3.696, 21.912], [7.616, 0.069, 14.652], [3.554, 9.079, 16.488], [9.005, 2.42, 17.848], [7.101, 9.199, 18.26], [5.214, 0.97, 21.717], [8.706, 6.223, 21.712], [3.453, 8.617, 23.729], [6.94, 2.253, 19.578], [1.37, 8.185, 19.138], [1.814, 0.076, 18.02], [8.51, 0.96, 16.206], [1.706, 2.222, 23.303], [8.507, 6.326, 19.574], [5.206, 7.47, 23.301], [1.454, 5.558, 17.765], [3.038, 3.504, 16.093], [10.459, 4.807, 22.195], [3.457, 6.174, 23.67], [1.711, 6.218, 21.712], [10.455, 8.618, 23.726], [3.456, 10.055, 22.2], [10.568, 9.416, 18.005], [6.956, 6.177, 23.67], [6.957, 8.619, 23.727], [8.708, 0.975, 21.718], [1.67, 1.328, 19.667], [1.708, 3.689, 21.908], [7.054, 10.244, 20.074], [3.458, 3.368, 23.726], [3.457, 4.807, 22.196], [8.706, 7.473, 23.297], [5.208, 2.223, 23.3], [3.459, 0.926, 23.67], [8.732, 1.299, 19.658], [1.702, 0.968, 21.72], [9.152, 7.825, 18.327], [3.722, 7.33, 19.238], [6.957, 10.061, 22.202], [10.434, 3.829, 18.259], [10.484, -0.102, 20.019], [8.794, 5.243, 17.919], [8.707, 2.223, 23.304], [4.694, 9.173, 14.025], [10.388, 2.506, 19.952], [6.961, 0.928, 23.678], [6.85, 8.318, 16.324], [5.15, 9.795, 18.393], [1.857, 6.35, 19.58], [5.029, 4.975, 17.94], [1.622, 2.796, 18.188], [2.036, 5.071, 15.462], [4.047, 1.037, 15.401], [-0.004, 4.369, 16.146], [10.37, 0.204, 16.26], [6.75, 0.475, 17.041], [4.963, 2.259, 17.83], [9.41, 3.814, 14.144], [8.615, 9.822, 13.0], [6.724, 7.416, 19.234], [6.892, 3.563, 17.48], [8.894, 7.192, 14.997], [0.694, 8.147, 16.57], [1.963, 10.139, 15.227], [10.181, 6.509, 16.739], [3.67, 2.632, 14.358], [10.657, 9.04, 14.037], [5.243, 10.092, 15.817], [8.208, 5.199, 12.755]]}, "run_times": ["melt and quench of 2 cells with the learned potential PET-MAD, 64 runs (164 atoms): 2,180 to 5,998 s each on 4 vCPUs (AMD EPYC, Intel Xeon).", "r²SCAN relaxation, 128 runs (164 atoms): 141 to 934 s each on 16 vCPUs (AMD EPYC, Intel Xeon).", "HSE06 single point, 4 runs (164 atoms): 595 to 769 s each on 16 vCPUs (AMD EPYC, Intel Xeon)."]}